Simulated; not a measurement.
{"formula": "FeGe", "space_group": "P2_13", "property": "sound speeds, the Debye temperature, and rough estimates of the thermal conductivity", "method": {"name": "Christoffel's equation for sound, starting from the crystal as relaxed in r²SCAN", "program": "VASP 6.6.1", "run_in": "r²SCAN", "by_quantity": ["Debye temperature, longitudinal speed of sound, transverse speed of sound: r²SCAN, from the elastic constants"], "in_general": "The elastic constants, from strained cells in the ground state's own method, give the speeds and the Debye temperature. Cahill's model gives the conductivity of a glass, and Slack's formula a rough one for the crystal, with no scattering calculated and the anharmonicity guessed from Poisson's ratio. In our test on 51 measured crystals, with r²SCAN's elastic constants, Slack's was typically off by a factor of 2.6, either way. The ground state's own program gives the stresses. Our own scripts fit the elastic constants to them, and apply the published formulas."}, "structure": {"cell": {"a": 4.724}, "sites": [["Fe", "4a", 0.1144, 0.1144, 0.1144], ["Ge", "4a", 0.4074, 0.4074, 0.4074]], "relaxed_in": "r²SCAN", "starting_structure": "a measured one from the Crystallography Open Database"}, "values": {"longitudinal_sound_speed_of_a_polycrystal_in_km/s": 4.89, "shear_sound_speed_of_a_polycrystal_in_km/s": 2.87, "Debye_mean_of_the_sound_speeds_in_km/s": 3.18, "highest_sound_speed_in_any_direction_in_km/s": 4.97, "lowest_sound_speed_in_any_direction_in_km/s": 2.73, "acoustic_impedance_of_a_polycrystal_in_MRayl": 39.6, "Debye_temperature_from_the_elastic_constants_in_K": 400, "least_lattice_thermal_conductivity_at_300_K_by_Cahill's_model_in_W/(m_K)": 0.95, "lattice_thermal_conductivity_at_300_K_by_Slack's_formula_in_W/(m_K)": null}, "notes_on_the_results": {"notes": ["Sound, from the elastic constants by VASP's r²SCAN: in a polycrystal 4.89 km/s lengthwise and 2.87 in shear, from a bulk modulus of 105 GPa, a shear modulus of 66.5 GPa and a density of 8.10 g/cm³. Its acoustic impedance is 39.6 MRayl.", "The three waves' speeds in km/s are 4.79, 2.96 and 2.96 along a. Over all directions they range from 2.73 to 4.97.", "Debye temperature: 400 K, from a mean speed of 3.18 km/s, which is over the single crystal's directions and weights the slowest waves most.", "Cahill's model gives 0.95 W/(m K) at 300 K for the conductivity that its lattice would have as a glass, which is roughly the least that it could have.", "In r²SCAN it is a metal, whose electrons carry and scatter heat, so Slack's estimate is left out."]}, "run_times": {"this_calculation": ["The learned potential PET-OMat, finite-difference Hessian to precondition DFT's relaxation, 7 runs (8 atoms): 18 to 19 s each on 4 vCPUs (AMD EPYC), summing to 2.1 min.", "VASP, r²SCAN relaxation in a fixed cell for the elastic constants, 7 runs (8 atoms, 2,940 k-points, spin-polarised): from 42 min (2 steps) to 7.2 h (5 steps) on 32 vCPUs, summing to 24 h.", "Together these used 775 vCPU-hours."]}}